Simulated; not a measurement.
{"formula": "Cu2ZrTeSeS", "space_group": "C2/m", "property": "refractive index and optical absorption", "method": {"name": "r²SCAN by independent particles, moved to HSE06's gap, without excitons, local fields, phonons or spin–orbit coupling", "program": "dft", "known_error": "In our tests on 54 crystals with direct gaps over 1.2 eV, it missed the refractive index measured below the gap by 3% on average, while Abbe numbers were about a quarter too high, and absorption near the edge was often only half the measured."}, "notes": ["The onsets share the error of HSE06's gap. In our tests on nine compounds of Cu with an early transition metal, HSE06 was usually too wide, by 0.3 eV on average, and in two such oxides of Ag it was within 0.25.", "Coordinates of k are in the reciprocal axes of the conventional cell.", "The remaining notes are on the crystal's structure and ground state.", "r²SCAN puts Cu's and Ag's filled d levels too high, so such a compound's gap is typically 0.6 to 1.1 eV too narrow, and can close."], "caution": "Some of these results are doubtful; see the notes after them.", "values": {"refractive_index_at_long_wavelengths": 3.43, "electronic_permittivity": 11.8, "refractive_index_at_589_nm": 3.64, "refractive_index_at_589_nm_by_polarisation": {"along b": 3.19, "at 45° from a": 3.55, "at 34° from c": 4.11}, "birefringence_at_long_wavelengths": 0.536, "birefringence_at_589_nm": 0.919, "abbe_number": null, "onset_of_direct_absorption_at_1_per_μm_eV": 0.86, "onset_above_band_gap_eV": 0.33, "onset_of_direct_absorption_at_10_per_μm_eV": 1.46, "direct_absorption_at_589_nm_per_μm": 14, "efficiency_of_an_ideal_solar_cell_0.5_μm_thick_by_direct_absorption_percent": 13.1}, "structure": {"cell": {"a": 19.915, "b": 3.891, "c": 6.933, "beta": 101.23}, "sites": [["Cu", "4i", 0.0533, 0, 0.148], ["Cu", "4i", 0.2897, 0, 0.5632], ["Zr", "4i", 0.3491, 0, 0.9683], ["Te", "4i", 0.0727, 0, 0.782], ["Se", "4i", 0.2469, 0, 0.2175], ["S", "4i", 0.4041, 0, 0.6869]], "relaxed_in": "r²SCAN", "starting_structure": "a calculated one from the Open Quantum Materials Database"}, "ground_state": {"method": "r²SCAN", "program": "dft", "energy_above_hull_meV_per_atom": 64, "magnetic_order": "none"}, "notes_on_the_results": {"notes": ["Every transition is moved up by 0.42 eV, which makes the least direct gap 0.81 eV, as in HSE06. The band gap in HSE06 is 0.54 eV, and without phonons nothing is absorbed between the two.", "The transition across r²SCAN's least direct gap, at the zone-boundary point k = (0, 0, 0.5), is forbidden or nearly so: its Kane energy 2|p|²/m is under 0.01 eV. The first transition at that point whose mean Kane energy is 1 eV or more lies 2.19 eV higher.", "Some polarisation reaches 1 per μm at 0.84 eV, and at 1.40 eV all of them do, a spread of 0.56 eV. The first polarisation lies along b and the last at 21° from c, 90° apart.", "Up to 8 eV, the mean ε₂, smoothed by 0.1 eV, has peaks of 4.2 at 1.0 eV, 11 at 3.3 eV and 8.2 at 4.4 eV.", "Light of 589 nm lies above the direct gap, so the index there is the real part of a complex one, which we haven't tested and which can change fast with the wavelength. The mean index rises by 0.2626 from 656 to 486 nm, for an Abbe number of 10.1, which doesn't count, since the crystal absorbs at or near those wavelengths.", "Sunlight (AM1.5G) offers 65.4 mA/cm² above the band gap of 0.54 eV, of which a film 500 nm thick on a mirror, with no reflection at its front, absorbs 52.4 by direct transitions. With only the radiative loss of a perfect absorber with that gap, a film's efficiency would be 13.1%. That is as uncertain as the absorption near the edge.", "The shift exceeds the gap that it corrects, so the strength of the absorption near the edge is uncertain. If p, d or f levels of Te form a band edge, spin–orbit coupling mixes them, which can brighten a weak or forbidden transition, though not one that parity forbids, and can shrink the spread between polarisations.", "Spin–orbit coupling, which is left out, narrows the band gap by 0.06 eV, but hardly changes the least direct one."]}, "run_times": {"this_property": ["HSE06 single point with band energies, 2 runs (12 atoms, 80 k-points): 63 s (bands at 3 k-points) and 78 s (bands at 5 k-points) on 16 vCPUs (Intel Xeon).", "HSE06 single point (12 atoms, 80 k-points): 35 s on 16 vCPUs (Intel Xeon).", "r²SCAN single point with independent-particle optics (12 atoms, 135 k-points, 148 bands, k·p interpolation between the k-points): 2.8 min on 4 vCPUs (Intel Xeon).", "r²SCAN single point with independent-particle optics (12 atoms, 135 k-points, 1 k-point for the optics, 26 empty bands): 69 s on 4 vCPUs (Intel Xeon).", "Together these used 63 vCPU-minutes."]}}